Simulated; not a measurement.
{"formula": "VO(SeO3)", "space_group": "P2_1/c", "property": "dielectric response", "method": {"name": "r²SCAN+U (U = 1 eV on V) finite displacements for the vibrations and the Born charges, by forces and Berry phases, and HSE06 perturbation theory for the electronic permittivity, at 0 K, in its magnetic order", "program": "dft", "known_error": "In our tests of this method on magnetic insulators in which HSE06 gave a value, most of them with a U, the electronic permittivity was typically 5% from the measured one (12 crystals, whose mean errors reached 10%), and the static one typically 7% (15, many measured at room temperature, whose mean errors reached 21%)."}, "notes": ["Perturbation theory here doesn't take r²SCAN with spin, so the electronic permittivity is HSE06's, on the same structure.", "The indices and the reflectance, at normal incidence, hold well below the gap and above the vibrations, and the polarisability is by Clausius and Mossotti's relation. A single permittivity is a mean over directions, and the single index and the reflectance follow from the mean electronic permittivity. The principal indices are listed lowest first, and the birefringence is their spread.", "Tensors have x along a and y in the plane of a and b, and a Born tensor is that of the atom at its site's listed position, with a row for each direction of the field. An element's sites are numbered in the structure's order.", "The listed frequencies are harmonic, at Γ and transverse, with each degenerate set given once. Stability away from Γ wasn't calculated.", "The remaining notes are on the crystal's structure and ground state.", "r²SCAN+U can choose the wrong magnetic order, or give one to a crystal that really has none.", "A U can give moments to a compound with one d electron that really has none, as it does the metal SrVO₃, and VO₂, whose ions really pair."], "caution": "The crystal's structure or ground state is in some doubt; see the notes after the results.", "structure": {"cell": {"a": 3.958, "b": 9.815, "c": 8.063, "beta": 98.71}, "sites": [["V", "4e", 0.0284, 0.0039, 0.3051], ["Se", "4e", 0.1896, 0.7095, 0.5309], ["O", "4e", 0.0169, 0.1293, 0.5035], ["O", "4e", 0.1113, 0.1154, 0.8944], ["O", "4e", 0.1253, 0.6646, 0.3258], ["O", "4e", 0.4355, 0.5063, 0.805]], "relaxed_in": "r²SCAN+U (U = 1 eV on V)", "starting_structure": "a calculated one from the Materials Project"}, "values": {"static_permittivity": 8.59, "electronic_permittivity": 3.9, "ionic_permittivity": 4.69, "refractive_index": 1.97, "principal_refractive_indices": [1.859, 2.025, 2.034], "birefringence": 0.176, "reflectance_below_the_gap": 0.107, "electronic_polarisability_Å3_per_formula_unit": 9.08, "static_permittivity_tensor": [[5.16, 0, -0.68], [0, 11.2, 0], [-0.68, 0, 9.45]], "electronic_permittivity_tensor": [[3.54, 0, -0.23], [0, 4.1, 0], [-0.23, 0, 4.05]], "born_charges_e": [{"site": "V", "mean": 4.2, "tensor": [[4.19, -0.13, -0.29], [-0.32, 4.0, 0.25], [0.2, -0.37, 4.4]]}, {"site": "Se", "mean": 3.29, "tensor": [[2.04, -0.08, -0.34], [-0.07, 4.06, 0.27], [-0.86, 0.06, 3.78]]}, {"site": "O1", "mean": -2.15, "tensor": [[-0.93, 0.25, 0.21], [0.83, -3.42, 0.3], [0.27, 0.04, -2.11]]}, {"site": "O2", "mean": -1.72, "tensor": [[-1.34, 0.25, 0.12], [0.67, -1.85, -1.08], [0.74, -1.14, -1.96]]}, {"site": "O3", "mean": -1.94, "tensor": [[-0.7, 0.01, 0.32], [-0.39, -1.93, -1.28], [-0.3, -1.14, -3.2]]}, {"site": "O4", "mean": -1.68, "tensor": [[-3.25, -0.02, -0.02], [-0.3, -0.87, 0.06], [-0.05, -0.02, -0.91]]}], "infrared_active_frequencies_cm-1": [54, 122, 137, 166, 166, 167, 186, 217, 217, 223, 243, 284, 302, 310, 323, 332, 335, 343, 392, 431, 462, 501, 513, 539, 558, 569, 607, 769, 776, 835, 847, 892, 893], "permittivity_that_each_adds": [0.32, 0.01, 0.01, 0.01, 0.01, 0.12, 0.0, 0.05, 0.0, 0.04, 0.22, 0.12, 0.09, 0.01, 0.07, 0.47, 0.06, 0.1, 0.27, 0.5, 0.38, 0.1, 0.28, 0.27, 0.0, 0.6, 0.0, 0.22, 0.02, 0.04, 0.04, 0.0, 0.27], "other_optical_frequencies_cm-1": [101, 110, 118, 120, 129, 154, 159, 180, 182, 207, 211, 222, 234, 249, 267, 285, 325, 336, 348, 355, 387, 403, 436, 448, 492, 519, 526, 538, 643, 705, 715, 745, 826, 870, 897, 897], "highest_polar_longitudinal_frequency_cm-1": 996}, "ground_state": {"method": "r²SCAN+U", "program": "dft", "energy_above_hull_meV_per_atom": 8, "magnetic_order": "ferromagnetic", "kind_of_order_is_decided_in_this_method": false}, "notes_on_the_results": {"notes": ["Of the 4.69 that the ions add to the mean permittivity, 0.60 comes from the vibration at 569 cm⁻¹ (kinetic energy 84% O and 14% Se), 0.50 from that at 431 cm⁻¹ (62% O and 31% V) and 0.47 from that at 332 cm⁻¹ (52% O and 43% V). The lowest vibration that adds 0.1 or more is at 54 cm⁻¹ (49% O, 38% V and 13% Se), and adds 0.32. The polar vibrations' mean frequency, weighted by what each adds and taken over inverse squares, is 183 cm⁻¹.", "The lowest optical vibration's kinetic energy is 49% O, 38% V and 13% Se, and the highest one's 79% O and 20% V.", "The structure's symmetry forbids piezoelectricity.", "For comparison, the crystal was relaxed again and calculated wholly in PBEsol, with a U of 2.4 eV on V. Its volume there is 2.2% smaller. Its gap on the k-mesh is then 1.51 eV. That gives a mean electronic permittivity of 4.79 and a static one of 10.3, with the lowest vibration at 53 cm⁻¹. That relaxation, and any run in PBEsol with phonons or Berry phases, count in this record's times, but not in its values.", "The remaining notes are on the crystal's structure and ground state.", "The magnetic order is undecided, since the lowest states are too close to rank with confidence.", "The gap depends on the order: in r²SCAN+U and on the same k-points, another state, with opposed spins and no net moment, has a gap that is 0.18 eV wider."]}, "run_times": {"this_property": ["r²SCAN+U finite-difference Γ-point phonons with their ground state (24 atoms, 63 k-points, spin-polarised): 11 min on 16 vCPUs (AMD EPYC).", "r²SCAN+U single point with Berry-phase polarisation, 37 runs (24 atoms, 96 k-points, spin-polarised): 24 to 53 s each on 16 vCPUs (AMD EPYC), summing to 25 min.", "HSE06 single point (24 atoms, 20 k-points, spin-polarised): 3.8 min on 16 vCPUs (AMD EPYC).", "HSE06 DFPT permittivity and Born charges with their ground state (24 atoms, 20 k-points, further k-points of its own for the field's response, spin-polarised): 6.0 min on 32 vCPUs (AMD EPYC).", "PBEsol+U single point, 4 runs (24 atoms, spin-polarised): from 12 s (20 k-points, light settings) to 23 s (36 k-points) on 4 vCPUs (AMD EPYC), summing to 71 s.", "PBEsol+U single point (24 atoms, 144 k-points, spin-polarised): 19 s on 16 vCPUs (AMD EPYC).", "PBEsol+U search for the lowest filling of the orbitals, 2 runs (24 atoms, 8 k-points, spin-polarised, light settings): 11 to 35 s each on 4 vCPUs (AMD EPYC).", "PBEsol+U relaxation (24 atoms, 36 k-points, spin-polarised, 8 steps): 19 s on 16 vCPUs (AMD EPYC).", "PBEsol+U single point with band energies, 3 runs (24 atoms, 144 k-points, spin-polarised): from 20 s (bands at 30 k-points) to 43 s (bands at 100 k-points) on 16 vCPUs (AMD EPYC), summing to 86 s.", "PBEsol+U DFPT Γ-point phonons, permittivity and Born charges with their ground state (24 atoms, 63 k-points, further k-points of its own for the field's response, spin-polarised): 3.4 min on 16 vCPUs (AMD EPYC).", "Together these used 15 vCPU-hours."]}}